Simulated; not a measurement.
{"formula": "PaNp2S6", "space_group": "Immm", "property": "relaxed structure and formation energy", "method": {"name": "r²SCAN", "program": "dft", "known_error": "On compounds of Pa to Cm in our tests, with or without rVV10, it missed over 50 measured formation enthalpies by 0.07 to 0.08 eV per atom and 147 volumes by 2.2% on average."}, "notes": ["A learned potential took the relaxation's first steps, and DFT finished it. No distortion of lower symmetry was looked for, except any that an order of spins or orbitals brings, so the crystal may be unstable against one.", "The values with spin–orbit coupling rest on a further run, with no atom moved and the spins started along c. All the others leave it out. With Pa to Cm we haven't tested the coupling's effect on the formation energy against measurement, and it can differ much between functionals and between programs.", "The hull is built from a list of measured and predicted phases of these elements, in the same method. Most of those were relaxed by a learned potential and then loosely by DFT, which in a few left the potential's cell as it was.", "In our tests the cohesive energies of Th to Cm missed by up to 1 eV per atom.", "The states at the Fermi level are averaged over about 0.1 eV.", "A label such as S1 counts that element's sites, in the structure's order.", "Our list of phases has no other structure of this formula, so none was compared.", "Few compounds of Pa have been made, so a missing competing phase is likelier than usual.", "A partly filled 5f shell has several states in r²SCAN, and a calculation can end in one that is up to 0.1 eV per atom above the lowest, with another gap and another ranking of the magnetic orders.", "The moments on neptunium are the spins alone, without the orbital moment, which opposes the spin and is usually as large or larger. The real moments on neptunium, and their order, may be quite different, or they may vanish.", "Protactinium and neptunium have no stable isotopes, so this crystal is radioactive.", "r²SCAN puts the filled 5f levels of protactinium and neptunium too high and the empty ones too low, which can close a gap, and then makes its magnetic order unreliable.", "r²SCAN can give a metal moments that are too large, or that the real one lacks, and can choose the wrong order."], "caution": "Some of these results are doubtful; see the notes after them.", "values": {"formation_energy_eV_per_atom": -1.949, "energy_above_hull_meV_per_atom": 0, "cohesive_energy_eV_per_atom": 5.6, "band_gap_eV": 0.0, "states_at_fermi_level_per_eV_per_atom": 0.47, "unenhanced_sommerfeld_coefficient_mJ_per_K2_per_mol_of_atoms": 1.12, "density_g_per_cm3": 7.16, "volume_Å3_per_atom": 23.13, "magnetic_order": "ferromagnetic", "kind_of_order_is_decided_in_this_method": false, "net_moment_μB_per_formula_unit": 7.0, "formation_energy_with_spin_orbit_eV_per_atom": -1.92, "band_gap_with_spin_orbit_eV": 0.0, "states_at_fermi_level_with_spin_orbit_per_eV_per_atom": 0.5, "dimensions_of_bonding": 3, "is_polar": false, "nearest_neighbours_Å": {"Pa–S": 2.75, "Np–S": 2.83}, "neighbours": {"Pa": "8 S (4 at 2.75 and 4 at 2.81 Å) [PaS₈ cube]", "Np": "8 S (2 at 2.83 and 6 at 2.85 Å) [NpS₈ cube]", "S1": "2 Pa at 2.81 Å and 2 Np at 2.85 Å", "S2": "1 Pa at 2.75 Å and 3 Np (1 at 2.83 and 2 at 2.85 Å)"}, "lowest_mixture_of_other_formulas": [{"formula": "PaNp4S10", "space_group": "I4/m", "share_of_atoms": 0.556, "formation_energy_eV_per_atom": -1.914, "structure_is_from": "Alexandria"}, {"formula": "PaNpS4", "space_group": "P4/mmm", "share_of_atoms": 0.444, "formation_energy_eV_per_atom": -1.972, "structure_is_from": "Alexandria"}], "energy_above_that_mixture_meV_per_atom": -10}, "structure": {"cell": {"a": 4.68, "b": 6.527, "c": 13.629}, "sites": [["Pa", "2a", 0, 0, 0], ["Np", "4i", 0, 0, 0.3325], ["S", "4h", 0, 0.2608, 0.5], ["S", "8l", 0, 0.2496, 0.1627]], "relaxed_in": "r²SCAN", "before_relaxation": {"source": "a calculated one from the Alexandria database", "space_group": "Immm", "cell": {"a": 4.577, "b": 6.469, "c": 13.699}, "sites": [["Pa", "2a", 0, 0, 0], ["Np", "4i", 0, 0, 0.3316], ["S", "4h", 0, 0.2538, 0.5], ["S", "8l", 0, 0.2489, 0.1646]]}}, "notes_on_the_results": {"notes": ["Through its 8 S, Pa shares edges with 2 Pa and 10 Np. Through its 8 S, Np shares edges with 5 Pa and 7 Np.", "The formation energy is relative to tetragonal Pa, α-Np and orthorhombic S₈.", "The relaxed crystal is itself among the listed phases, one from Alexandria.", "The magnetic order is undecided, since an order that lay near or below parallel spins in rougher runs has no final run on this structure.", "A distortion to a lower symmetry strains the crystal by up to 1.4% and shifts atoms by up to 0.02 Å, which is averaged out in the structure that is given. Before that averaging, Np has 8 S at 2.81 to 2.87 Å."]}, "run_times": {"relaxation_and_ground_state": ["The learned potential PET-OMat, first guess at the structure, which DFT may not use (9 atoms): 8 s on 4 vCPUs (AMD EPYC).", "r²SCAN single point, 6 runs (9 atoms, spin-polarised): from 81 s (48 k-points) to 2.6 min (160 k-points, light settings) on 4 vCPUs (Intel Xeon), summing to 13 min.", "r²SCAN single point, 17 runs (spin-polarised): from 27 s (18 atoms, 120 k-points, light settings) to 4.7 min (18 atoms, 288 k-points) on 16 vCPUs, summing to 24 min.", "r²SCAN relaxation, 7 runs (spin-polarised): from 67 s (9 atoms, 192 k-points, 7 steps) to 4.5 min (18 atoms, 120 k-points, 4 steps) on 16 vCPUs, summing to 22 min.", "r²SCAN single point with band energies, 3 runs (9 atoms, 432 k-points, spin-polarised): from 56 s (bands at 282 k-points) to 2.3 min (bands at 15 k-points) on 16 vCPUs, summing to 4.3 min.", "r²SCAN single point with density of states (9 atoms, 120 k-points, 960-point k-mesh for the density of states, spin-polarised): 64 s on 16 vCPUs (Intel Xeon).", "r²SCAN+SOC single point with density of states (9 atoms, 120 k-points, 960-point k-mesh for the density of states): 7.3 min on 16 vCPUs (Intel Xeon).", "Together these used 16 vCPU-hours."]}}